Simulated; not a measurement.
{"material": "amorphous Si₆₀Mg₄₀ oxynitride with 51% N", "family": "silicate glasses and oxynitrides", "design": {"base": "Si", "second": "Mg", "second_percent": 40, "third": null, "third_percent": 0, "fourth": null, "fourth_percent": 0, "nitrogen": 51}, "nominal_atomic_percent": {"Mg": 17.58, "N": 28.58, "O": 27.46, "Si": 26.37}, "method": "One cell of this glass, which learned potentials quenched from the melt and DFT then relaxed. One cell's values scatter about the glass's. Springs kept the hot anions from pairing. So fast a quench leaves more disorder than a real glass has, and the composition may really crystallise or unmix. VASP then calculated the cells in r²SCAN+rVV10 at one k-point, without spin. A cell counts as relaxed if no force is over 0.15 eV/Å. A learned potential proposes how the ions follow a strain or a field, and directions in which it slides are pinned. That can leave one cell's modulus a fifth too high. The moduli are Voigt's averages, an upper bound. Neighbours are counted within 1.32 times the cation's usual distance to its three nearest anions, and their means are over the cations. The mean bond length averages each kind of bond's median. The formation energy is from the elements' crystals and molecules, whose runs had their own cutoff and k-meshes, with no correction. The electrons' responses are plain r²SCAN's. The spectrum is of independent electrons on a finer mesh, with the empty bands raised by HSE06's shift. Tauc's line is fitted where α is 30,000 to 200,000 per cm, and no gap is given where it ends well below the cells' lowest transitions. The index is at 633 nm, from ε∞ in a finite field, with that spectrum's dispersion.", "check_against_measurements": {"summary": "Against measurements on dense films and bulk glasses of oxides and oxynitrides, this method's mean error, and its root-mean-square error in a change, were: density 1% low and 5% (45 cases); Young's modulus 18% low and 21% (29 cases); index 1% high and 3% (34 cases); dielectric constant κ 3% low and 37% (76 cases); Tauc gap 13% low and 23% (31 cases, and 1 with no value). Over amorphous materials of all sorts, they were 1% high and 2% for 50 bond lengths, and 1% high and 13% for 53 coordination numbers. No formation energy or thermal conductivity was compared.", "properties": {"density": {"bar": "met", "least_change_taken_as_resolved": "12%"}, "Young's modulus": {"bar": "missed, with an error in a change of 21% (23% among films), against a bar of 11% and 64% for predicting no change", "least_change_taken_as_resolved": "26%"}, "refractive index": {"bar": "missed, with an error in a change of 4.1% among films, against a bar of 3.5% and 19% for predicting no change", "least_change_taken_as_resolved": "7%"}, "dielectric constant κ": {"bar": "missed, with an error in a change of 37% (45% among films), against a bar of 15% and 90% for predicting no change", "least_change_taken_as_resolved": "45%"}, "Tauc gap": {"bar": "missed, with an error in a change of 23%, against a bar of 9% and 39% for predicting no change", "least_change_taken_as_resolved": "26%"}, "mean bond length": {"bar": "missed, with an error in a change of 2.7% among films, against a bar of 2% and 22% for predicting no change", "least_change_taken_as_resolved": "4%"}, "mean coordination number": {"bar": "missed, with an error in a change of 13% (15% among films), against a bar of 10% and 69% for predicting no change", "least_change_taken_as_resolved": "17%"}}}, "atoms_in_the_cell": {"Mg": 17, "N": 28, "O": 27, "Si": 26}, "density_g_per_cm3": 2.912, "youngs_modulus_gpa": 153.689, "mean_coordination": 4.186, "mean_bond_length_angstrom": 1.853, "formation_energy_ev_per_atom": -2.011, "static_dielectric_constant": 8.96, "refractive_index": 1.817, "tauc_gap_ev": 4.88, "bulk_modulus_gpa": 116.329, "shear_modulus_gpa": 60.044, "electronic_dielectric_constant": 3.224, "hse06_gap_between_levels_at_gamma_ev": 4.056, "failures": [], "structure_from_the_learned_potential": {"cubic_cell_side_angstrom": 10.417, "positions_angstrom": {"Mg": [[7.737, 3.593, 0.723], [0.111, 7.864, 6.839], [4.06, 5.875, 6.381], [5.923, 4.895, 3.474], [7.107, 1.058, 5.322], [8.127, 8.811, 8.47], [3.949, 0.428, 5.043], [0.144, 2.623, 0.759], [0.882, 5.361, 5.098], [9.711, 8.868, 0.769], [2.599, 4.128, 2.335], [3.374, 1.487, 7.647], [0.989, 10.212, 8.952], [6.093, 4.148, 7.379], [9.255, 2.079, 3.527], [7.774, 6.83, 5.782], [4.763, 7.026, 1.493]], "N": [[5.979, 6.965, 3.285], [3.747, 8.008, 9.212], [8.2, 6.131, 1.896], [6.139, 8.097, 5.855], [2.051, 9.767, 5.022], [9.847, 9.562, 5.967], [1.212, 0.96, 7.333], [3.055, 2.41, 5.649], [0.16, 3.297, 6.315], [7.208, 1.746, 9.803], [6.506, 0.758, 1.929], [0.628, 1.338, 4.468], [4.635, 9.426, 3.834], [8.287, 0.223, 3.884], [6.063, 6.577, 0.036], [2.677, 0.357, 10.005], [8.059, 4.668, 6.942], [9.189, 0.909, 1.254], [5.369, 1.869, 4.309], [2.405, 8.078, 2.953], [2.57, 0.368, 2.434], [7.0, 0.116, 7.252], [9.304, 5.022, 4.425], [8.571, 7.791, 4.204], [4.549, 1.967, 1.185], [5.321, 0.141, 9.521], [4.341, 8.995, 1.119], [9.92, 2.255, 9.255]], "O": [[5.129, 5.833, 7.994], [5.338, 2.355, 7.822], [3.025, 5.91, 1.574], [1.116, 7.239, 5.297], [9.39, 10.036, 9.401], [6.571, 3.436, 2.309], [8.783, 7.117, 7.508], [1.167, 8.284, 8.422], [1.328, 7.713, 0.48], [8.238, 5.173, 9.653], [4.14, 4.011, 3.44], [0.055, 5.363, 8.185], [1.473, 3.886, 3.975], [0.523, 6.014, 2.413], [7.906, 8.851, 1.863], [5.199, 4.39, 5.619], [0.073, 9.473, 3.134], [1.965, 2.667, 1.176], [2.266, 5.84, 9.245], [8.173, 2.667, 5.079], [4.39, 10.129, 6.877], [2.244, 5.284, 6.663], [3.734, 7.28, 5.087], [6.164, 8.306, 8.368], [1.793, 3.33, 8.436], [8.645, 7.665, 10.071], [9.462, 3.755, 1.945]], "Si": [[9.477, 5.238, 2.742], [2.322, 8.079, 4.661], [5.841, 1.054, 0.423], [5.265, 7.079, 9.038], [7.611, 7.485, 2.883], [4.365, 3.162, 4.832], [7.728, 6.482, 0.225], [6.242, 1.12, 8.4], [8.868, 5.556, 8.124], [3.605, 9.358, 2.527], [7.979, 0.076, 2.248], [8.983, 3.906, 5.694], [2.921, 1.352, 1.013], [5.216, 8.019, 4.472], [1.801, 6.919, 1.881], [5.8, 9.281, 7.006], [8.868, 1.104, 9.95], [1.45, 2.736, 5.117], [2.142, 7.449, 9.409], [0.744, 0.173, 5.912], [1.34, 0.042, 3.53], [3.973, 9.581, 10.021], [9.246, 9.312, 4.387], [0.479, 2.43, 7.859], [5.639, 2.085, 2.63], [1.625, 4.914, 8.087]]}}, "structure_relaxed_by_dft": {"cubic_cell_side_angstrom": 10.391, "positions_angstrom": {"Mg": [[7.707, 3.599, 0.714], [0.105, 7.84, 6.828], [4.063, 5.878, 6.369], [5.914, 4.878, 3.492], [7.085, 1.049, 5.304], [8.12, 8.789, 8.425], [3.935, 0.428, 5.047], [0.144, 2.633, 0.754], [0.877, 5.346, 5.099], [9.684, 8.845, 0.754], [2.6, 4.125, 2.323], [3.35, 1.511, 7.647], [0.987, 10.19, 8.93], [6.068, 4.132, 7.374], [9.223, 2.081, 3.51], [7.748, 6.78, 5.759], [4.753, 6.992, 1.497]], "N": [[5.959, 6.943, 3.276], [3.739, 7.985, 9.175], [8.189, 6.125, 1.887], [6.106, 8.044, 5.855], [2.044, 9.748, 5.009], [9.813, 9.539, 5.964], [1.209, 0.961, 7.311], [3.048, 2.396, 5.637], [0.168, 3.296, 6.295], [7.19, 1.751, 9.766], [6.496, 0.772, 1.915], [0.626, 1.34, 4.449], [4.629, 9.409, 3.825], [8.264, 0.222, 3.873], [6.048, 6.546, 0.046], [2.68, 0.372, 9.966], [8.033, 4.63, 6.94], [9.172, 0.908, 1.24], [5.364, 1.857, 4.305], [2.389, 8.073, 2.95], [2.568, 0.378, 2.418], [6.987, 0.1, 7.227], [9.271, 5.016, 4.423], [8.539, 7.771, 4.196], [4.539, 1.97, 1.176], [5.319, 0.133, 9.503], [4.324, 8.956, 1.11], [9.902, 2.263, 9.228]], "O": [[5.112, 5.801, 7.989], [5.315, 2.343, 7.793], [3.018, 5.903, 1.567], [1.098, 7.222, 5.287], [9.366, 10.019, 9.368], [6.569, 3.442, 2.311], [8.76, 7.081, 7.478], [1.161, 8.267, 8.396], [1.323, 7.709, 0.478], [8.223, 5.148, 9.64], [4.147, 3.97, 3.412], [0.059, 5.331, 8.172], [1.485, 3.892, 3.964], [0.52, 6.008, 2.412], [7.886, 8.83, 1.846], [5.185, 4.387, 5.602], [0.064, 9.446, 3.118], [1.958, 2.677, 1.168], [2.258, 5.82, 9.246], [8.15, 2.651, 5.069], [4.371, 10.093, 6.875], [2.25, 5.279, 6.651], [3.716, 7.262, 5.068], [6.161, 8.277, 8.362], [1.816, 3.311, 8.414], [8.632, 7.642, 10.028], [9.433, 3.746, 1.945]], "Si": [[9.449, 5.231, 2.741], [2.305, 8.064, 4.653], [5.83, 1.069, 0.413], [5.253, 7.053, 9.026], [7.588, 7.47, 2.872], [4.358, 3.146, 4.825], [7.713, 6.467, 0.224], [6.223, 1.106, 8.368], [8.847, 5.527, 8.109], [3.6, 9.339, 2.518], [7.961, 0.081, 2.24], [8.954, 3.891, 5.686], [2.918, 1.364, 0.999], [5.199, 7.997, 4.459], [1.794, 6.912, 1.882], [5.782, 9.241, 6.994], [8.849, 1.115, 9.916], [1.45, 2.733, 5.102], [2.137, 7.434, 9.385], [0.732, 0.175, 5.899], [1.336, 0.043, 3.512], [3.966, 9.556, 9.99], [9.214, 9.287, 4.382], [0.483, 2.428, 7.834], [5.622, 2.095, 2.626], [1.635, 4.899, 8.076]]}}, "run_times": ["melt and quench on the learned potential PET-MAD-S 1.6 (with VASP's single points, to correct its pressure), 6 runs (98 to 104 atoms): 3,058 to 5,077 s each on 4 vCPUs (AMD EPYC, Intel Xeon).", "r²SCAN+rVV10 relaxation in VASP, 6 runs (98 to 104 atoms): 166 to 417 s each on 16 vCPUs (AMD EPYC, Intel Xeon).", "r²SCAN response to a field in VASP, 4 runs (98 to 104 atoms): 416 to 719 s each on 16 vCPUs (AMD EPYC, Intel Xeon).", "r²SCAN+rVV10 force constants in VASP, 4 runs (98 to 104 atoms): 332 to 671 s each on 16 vCPUs (AMD EPYC, Intel Xeon).", "r²SCAN+rVV10 elastic constants in VASP, 6 runs (98 to 104 atoms): 527 to 934 s each on 16 vCPUs (AMD EPYC, Intel Xeon).", "HSE06 levels in VASP, 4 runs (98 to 104 atoms): 94 to 136 s each on 16 vCPUs (AMD EPYC, Intel Xeon).", "r²SCAN optical spectrum in VASP, 4 runs (98 to 104 atoms): 289 to 702 s each on 16 vCPUs (AMD EPYC, Intel Xeon)."]}